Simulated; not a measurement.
{"formula": "IrAs3", "space_group": "Im-3", "property": "the elastic constants, and the bulk, shear and Young's moduli", "method": {"name": "small strains, starting from the crystal as relaxed in PBEsol", "program": "our DFT code", "run_in": "PBEsol", "as_run": ["Our DFT code strained the relaxed crystal, in PBEsol."], "in_general": "The cell is strained slightly along each independent direction, its atoms are relaxed, and the elastic constants are read from the stresses, in the ground state's own method and magnetic order. The moduli are Hill's means for a dense polycrystal at 0 K. They say how a perfect crystal gives at first, and nothing of when it yields or breaks. Our DFT code, VASP or ABINIT gives the forces and stresses, and our own scripts fit the constants to them. Outside our DFT code they also relax the atoms, and they correct VASP's stress for its cutoff."}, "notes": ["Our DFT code strained the relaxed crystal, in PBEsol."], "values": {"bulk_modulus_in_GPa": 144, "shear_modulus_in_GPa": 90, "Young's_modulus_in_GPa": 224}, "structure": {"cell": {"a": 8.484}, "sites": [["Ir", "8c", 0.25, 0.25, 0.25], ["As", "24g", 0, 0.146, 0.348]], "relaxed_in": "PBEsol", "starting_structure": "a measured one from the Crystallography Open Database"}, "notes_on_the_results": {"notes": ["Elastic constants in GPa (atoms relaxed under strains of about 1%): C₁₁ = 277, C₁₂ = 78.4, C₄₄ = 84.7.", "A polycrystal, by Hill's mean: bulk modulus 144 GPa, shear modulus 90.2 GPa, Young's modulus 224 GPa, Poisson's ratio 0.24."]}, "run_times": {"this_calculation": ["Our DFT code, PBEsol relaxation in a fixed cell for the elastic constants, 2 runs (16 atoms, 9×9×9 k-mesh, 5 steps): 74 to 94 s each on 16 vCPUs (AMD EPYC)."]}}